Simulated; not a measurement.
{"material": "MgAu on 4H-SiC(0001)", "family": "contacts to silicon carbide", "design": {"semiconductor": "4H-SiC", "face": "(0001)", "contact": "MgAu"}, "name": "MgAu on 4H-SiC(0001)", "semiconductor": "4H-SiC", "semiconductor_face": "(0001)", "contact": "MgAu", "contact_structure": "relaxed from COD 1510230", "contact_space_group": "Pm-3m", "spin": "none, so any magnetic order is left out", "terminating_element": null, "segregated_element": null, "method": "Periodic cells of alternating semiconductor and contact, each with two interfaces and its own orientation of the contact, which takes the strain. The learned potential PET-MAD chose each cell's endings and arrangement. Our DFT code then relaxed all but the semiconductor's middle in r²SCAN (PAW, 480 eV). A barrier joins r²SCAN's Fermi level to the bulk's HSE06 band edges through the electrostatic potential in that middle, with spin–orbit coupling in the valence edge. It is the named face's, and the interface energy is the mean of that face's and the opposite one's. The interface energy is against the bulk semiconductor and the strained contact, whose strain energy is the learned potential's, at the chemical potentials given, which are in the middle of any range that is left free, and against the pure element for any added atoms. That with no reservoir has each cell at the potentials that favour it least, of those that the two crystals allow. A relaxation has settled once its forces are under 0.12 eV/Å and the next step promises under 0.03 eV, or once they are under 0.35 eV/Å and two steps have gained under 0.03 eV.", "check_against_measurements": {"summary": "This method failed its comparison with measurements on such contacts. Against 8 published barriers of cleanly laid or reacted contacts on bare 6H-SiC, it was 0.39 eV off (root mean square), and 0.18 eV too high on average. Seven more, on oxygen-covered 3C-SiC, were 0.71 eV too low. Over all 15, the difference between two contacts was 0.51 eV off, which is worse than the 0.41 eV of predicting none, and had the right sign in only 12 of 23 pairs that differ by 0.2 eV or more. Most compounds, and interface energies, are unchecked. The calculated gaps are 0.11 to 0.14 eV under the measured ones in Hara's thesis (Kyoto University). So these values are this method's, and aren't known to be a real contact's.", "properties": {}}, "notes": ["on this polar face the barrier is rough, as the potential's slope in the semiconductor's middle is followed in a straight line to the face", "every interface is clean and at 0 K; the search lets the outer 3 to 4 Å of each crystal mix, which for a reactive metal can take up most or all of the contact, as that may be only 11 Å thick", "the search is short and can miss the lowest arrangement, and the barriers have no image lowering or band bending", "the k-mesh is shifted to leave out the zone's centre, so states at a band's very edge aren't sampled; a negative barrier means that the Fermi level lies in the band, and its size is rough", "VASP supplied the band edges' small steps from the k-mesh to the true extrema, and the spin–orbit shift", "the search could add or remove outer atoms, so the element that meets the contact needn't be the one that usually ends this face"], "electron_barrier_eV": 1.38, "hole_barrier_eV": 1.75, "hse06_band_gap_eV": 3.14, "interface_energy_J_per_m2": 2.13, "interface_energy_with_no_reservoir_J_per_m2": 2.32, "values_are": "means over the cells", "cells_without_a_result": 0, "barrier_standard_error_eV": 0.19, "barrier_standard_error_is": "from the 0.27 eV by which such a contact's cells usually scatter", "chemical_potentials_against_the_elements_eV": {"Si": -0.36, "C": -0.36, "Mg": -0.61, "Au": -0.61}, "cells": [{"contact_face": "(111)", "contact_strains_percent": [1.6, 1.6], "area_angstrom2": 57.4, "formula": "C56Au21Mg20Si60", "electron_barrier_eV": 1.38, "hole_barrier_eV": 1.75, "interface_energy_J_per_m2": 2.11, "rough_electron_barrier_at_the_opposite_face_eV": 2.46, "k_mesh": [4, 4, 1], "largest_force_eV_per_angstrom": 0.088, "relaxation_settled": true, "thickest_mixed_layer_angstrom": 0.2, "contact_atoms": 41, "contact_atoms_over_3.6_angstrom_from_the_semiconductors": 27, "structure_from_the_learned_potential": {"lattice_angstrom": [[-1.538, 7.991, 0.0], [-6.152, -5.327, 0.0], [2.691, 4.444, 34.965]], "species": ["Au", "Au", "Au", "Mg", "Mg", "Mg", "Au", "Au", "Au", "Mg", "Si", "Si", "Mg", "Si", "Si", "C", "C", "C", "C", "C", "C", "C", "Si", "Si", "Si", "Si", "Si", "Si", "Si", "C", "C", "C", "C", "C", "C", "C", "Si", "Si", "Si", "Si", "Si", "Si", "Si", "C", "C", "C", "C", "C", "C", "C", "Si", "Si", "Si", "Si", "Si", "Si", "Si", "C", "C", "C", "C", "C", "C", "C", "Si", "Si", "Si", "Si", "Si", "Si", "Si", "C", "C", "C", "C", "C", "C", "C", "Si", "Si", "Si", "Si", "Si", "Si", "Si", "C", "C", "C", "C", "C", "C", "C", "Si", "Si", "Si", "Si", "Si", "Si", "Si", "C", "C", "C", "C", "C", "C", "C", "Si", "Si", "Si", "Si", "Si", "Si", "Si", "C", "C", "C", "C", "C", "C", "C", "Si", "Si", "Si", "Si", "Si", "Si", "Si", "Au", "Au", "Au", "Mg", "Mg", "Mg", "Au", "Au", "Au", "Mg", "Mg", "Mg", "Au", "Au", "Au", "Mg", "Mg", "Mg", "Au", "Au", "Au", "Mg", "Mg", "Mg", "Au", "Au", "Au", "Mg", "Mg", "Mg"], "cartesian_positions_angstrom": [[-6.271, -1.681, -13.512], [-4.686, 2.84, -12.896], [-1.781, -0.769, -12.864], [-6.828, 0.782, -12.506], [-1.877, 2.012, -12.108], [-3.998, -2.503, -12.026], [-2.908, 4.639, -11.478], [-4.116, 0.574, -11.239], [-7.151, 3.155, -11.247], [-1.671, -0.888, -10.068], [-6.274, 1.251, -9.782], [-6.164, -3.048, -9.735], [-4.053, 2.997, -9.604], [-1.31, 4.402, -9.656], [-4.866, -1.047, -9.644], [-1.545, -0.882, -7.899], [-6.144, 1.733, -7.93], [-6.155, -3.502, -7.894], [-4.588, 4.398, -7.887], [-3.095, 1.817, -7.871], [-4.612, -0.897, -7.81], [-1.541, 4.439, -7.787], [-1.586, 0.897, -7.341], [-6.128, 3.565, -7.333], [-3.036, -1.83, -7.309], [-1.578, 6.241, -7.256], [-4.567, 0.904, -7.255], [-3.092, 3.538, -7.194], [-6.154, -1.767, -7.159], [-1.537, 0.893, -5.38], [-3.069, 3.558, -5.305], [-6.15, -1.78, -5.3], [-1.536, 6.22, -5.35], [-3.076, -1.781, -5.365], [-4.616, 0.886, -5.346], [-6.161, 3.539, -5.388], [-6.157, -3.572, -4.736], [-1.541, 4.449, -4.712], [-4.6, -0.889, -4.726], [-6.152, 1.776, -4.736], [-1.544, -0.881, -4.75], [-3.068, 1.774, -4.736], [-4.622, 4.44, -4.742], [-6.152, -3.552, -2.836], [-1.538, 4.44, -2.836], [-4.614, -0.888, -2.836], [-6.152, 1.776, -2.836], [-1.538, -0.888, -2.836], [-3.076, 1.776, -2.836], [-4.614, 4.44, -2.836], [-4.614, -2.664, -2.205], [-6.152, 0.0, -2.205], [-3.076, 0.0, -2.205], [-4.614, 2.664, -2.205], [0.0, 0.0, -2.205], [-1.538, 2.664, -2.205], [-3.076, 5.327, -2.205], [-4.614, -2.664, -0.312], [-6.152, 0.0, -0.312], [-3.076, 0.0, -0.312], [-4.614, 2.664, -0.312], [0.0, 0.0, -0.312], [-1.538, 2.664, -0.312], [-3.076, 5.327, -0.312], [-6.152, -3.552, 0.312], [-1.538, 4.44, 0.312], [-4.614, -0.888, 0.312], [-6.152, 1.776, 0.312], [-1.538, -0.888, 0.312], [-3.076, 1.776, 0.312], [-4.614, 4.44, 0.312], [-6.152, -3.552, 2.199], [-1.538, 4.44, 2.199], [-4.614, -0.888, 2.199], [-6.152, 1.776, 2.199], [-1.538, -0.888, 2.199], [-3.076, 1.776, 2.199], [-4.614, 4.44, 2.199], [-1.538, 0.888, 2.83], [-3.076, 3.552, 2.83], [-6.152, -1.776, 2.83], [-1.538, 6.215, 2.83], [-3.076, -1.776, 2.83], [-4.614, 0.888, 2.83], [-6.152, 3.552, 2.83], [-1.535, 0.885, 4.727], [-3.072, 3.56, 4.731], [-6.159, -1.776, 4.731], [-1.533, 6.211, 4.731], [-3.08, -1.775, 4.728], [-4.611, 0.893, 4.727], [-6.151, 3.553, 4.734], [-6.153, -3.551, 5.35], [-1.537, 4.441, 5.37], [-4.624, -0.885, 5.338], [-6.15, 1.775, 5.351], [-1.534, -0.896, 5.338], [-3.069, 1.785, 5.338], [-4.612, 4.443, 5.35], [-3.063, 1.789, 7.224], [-4.63, -0.881, 7.225], [-1.534, -0.903, 7.226], [-6.152, 1.777, 7.251], [-4.613, 4.441, 7.251], [-6.151, -3.551, 7.25], [-1.537, 4.442, 7.29], [-3.076, 0.002, 7.791], [-4.605, 2.66, 7.858], [-4.612, -2.652, 7.857], [-1.547, 7.988, 7.859], [-3.086, 5.326, 7.905], [-1.528, 2.658, 7.902], [-6.149, 0.013, 7.905], [-3.079, 0.004, 9.63], [-4.606, -2.634, 9.748], [-4.594, 2.645, 9.748], [-0.03, -0.005, 9.752], [-3.103, 5.324, 9.847], [-1.518, 2.646, 9.84], [-6.146, 0.03, 9.848], [-4.562, -0.853, 10.392], [-1.596, -0.854, 10.394], [-3.072, 1.714, 10.395], [-4.67, 4.398, 10.433], [-6.164, 1.852, 10.435], [-6.084, -3.574, 10.433], [-1.539, 4.44, 10.464], [-3.056, -0.051, 12.483], [-6.142, 3.552, 12.48], [-1.496, 4.487, 12.855], [-2.025, 7.17, 13.333], [-5.115, -1.782, 13.295], [-3.553, 2.658, 13.144], [-4.109, 5.321, 14.088], [-5.57, 0.94, 14.173], [-1.022, 1.819, 14.324], [-3.038, -0.029, 15.24], [-6.135, 3.59, 15.227], [-1.463, 4.534, 15.477], [-5.074, -1.747, 16.309], [-2.008, 7.234, 16.347], [-3.542, 2.645, 15.968], [-4.037, 5.327, 16.933], [-5.558, 0.963, 17.059], [-1.027, 1.864, 17.148], [-1.438, 4.611, 18.19], [-3.018, -0.068, 18.07], [-6.151, 3.646, 18.014], [-5.105, -1.715, 19.124], [-2.0, 7.227, 19.149], [-3.542, 2.701, 18.76], [-4.039, 5.33, 19.691], [-5.512, 0.967, 19.901], [-1.08, 1.932, 20.003], [-1.463, 4.635, 20.957], [-3.018, -0.012, 20.904], [-6.201, 3.645, 20.781]]}, "structure_relaxed_in_r2scan": {"lattice_angstrom": [[-1.538, 7.991, 0.0], [-6.152, -5.327, 0.0], [2.614, 4.405, 34.969]], "species": ["Au", "Au", "Au", "Mg", "Mg", "Mg", "Au", "Au", "Au", "Mg", "Si", "Si", "Mg", "Si", "Si", "C", "C", "C", "C", "C", "C", "C", "Si", "Si", "Si", "Si", "Si", "Si", "Si", "C", "C", "C", "C", "C", "C", "C", "Si", "Si", "Si", "Si", "Si", "Si", "Si", "C", "C", "C", "C", "C", "C", "C", "Si", "Si", "Si", "Si", "Si", "Si", "Si", "C", "C", "C", "C", "C", "C", "C", "Si", "Si", "Si", "Si", "Si", "Si", "Si", "C", "C", "C", "C", "C", "C", "C", "Si", "Si", "Si", "Si", "Si", "Si", "Si", "C", "C", "C", "C", "C", "C", "C", "Si", "Si", "Si", "Si", "Si", "Si", "Si", "C", "C", "C", "C", "C", "C", "C", "Si", "Si", "Si", "Si", "Si", "Si", "Si", "C", "C", "C", "C", "C", "C", "C", "Si", "Si", "Si", "Si", "Si", "Si", "Si", "Au", "Au", "Au", "Mg", "Mg", "Mg", "Au", "Au", "Au", "Mg", "Mg", "Mg", "Au", "Au", "Au", "Mg", "Mg", "Mg", "Au", "Au", "Au", "Mg", "Mg", "Mg", "Au", "Au", "Au", "Mg", "Mg", "Mg"], "cartesian_positions_angstrom": [[-6.234, -1.637, -13.53], [-4.682, 2.863, -12.888], [-1.763, -0.777, -12.881], [-6.814, 0.797, -12.482], [-1.845, 2.03, -12.088], [-4.012, -2.486, -12.01], [-2.921, 4.644, -11.429], [-4.113, 0.62, -11.198], [-7.161, 3.155, -11.248], [-1.687, -0.847, -10.046], [-6.308, 1.275, -9.755], [-6.138, -3.08, -9.715], [-4.091, 3.013, -9.566], [-1.299, 4.384, -9.643], [-4.877, -1.04, -9.64], [-1.543, -0.884, -7.892], [-6.147, 1.734, -7.921], [-6.152, -3.507, -7.886], [-4.586, 4.397, -7.878], [-3.097, 1.81, -7.876], [-4.617, -0.899, -7.82], [-1.536, 4.431, -7.792], [-1.58, 0.892, -7.327], [-6.127, 3.565, -7.309], [-3.037, -1.826, -7.303], [-1.582, 6.234, -7.246], [-4.573, 0.898, -7.25], [-3.088, 3.54, -7.191], [-6.153, -1.773, -7.148], [-1.541, 0.891, -5.38], [-3.071, 3.554, -5.309], [-6.151, -1.779, -5.298], [-1.539, 6.216, -5.348], [-3.079, -1.783, -5.367], [-4.618, 0.886, -5.348], [-6.163, 3.539, -5.381], [-6.159, -3.571, -4.731], [-1.542, 4.446, -4.71], [-4.601, -0.89, -4.723], [-6.155, 1.775, -4.733], [-1.546, -0.883, -4.744], [-3.07, 1.772, -4.731], [-4.623, 4.439, -4.738], [-6.152, -3.552, -2.836], [-1.538, 4.44, -2.836], [-4.614, -0.888, -2.836], [-6.152, 1.776, -2.836], [-1.538, -0.888, -2.836], [-3.076, 1.776, -2.836], [-4.614, 4.44, -2.836], [-4.614, -2.664, -2.205], [-6.152, 0.0, -2.205], [-3.076, 0.0, -2.205], [-4.614, 2.664, -2.205], [0.0, 0.0, -2.205], [-1.538, 2.664, -2.205], [-3.076, 5.327, -2.205], [-4.614, -2.664, -0.312], [-6.152, 0.0, -0.312], [-3.076, 0.0, -0.312], [-4.614, 2.664, -0.312], [0.0, 0.0, -0.312], [-1.538, 2.664, -0.312], [-3.076, 5.327, -0.312], [-6.152, -3.552, 0.312], [-1.538, 4.44, 0.312], [-4.614, -0.888, 0.312], [-6.152, 1.776, 0.312], [-1.538, -0.888, 0.312], [-3.076, 1.776, 0.312], [-4.614, 4.44, 0.312], [-6.152, -3.552, 2.199], [-1.538, 4.44, 2.199], [-4.614, -0.888, 2.199], [-6.152, 1.776, 2.199], [-1.538, -0.888, 2.199], [-3.076, 1.776, 2.199], [-4.614, 4.44, 2.199], [-1.538, 0.888, 2.83], [-3.076, 3.552, 2.83], [-6.152, -1.776, 2.83], [-1.538, 6.215, 2.83], [-3.076, -1.776, 2.83], [-4.614, 0.888, 2.83], [-6.152, 3.552, 2.83], [-1.534, 0.884, 4.728], [-3.072, 3.558, 4.732], [-6.158, -1.776, 4.731], [-1.534, 6.211, 4.732], [-3.079, -1.776, 4.729], [-4.611, 0.892, 4.728], [-6.15, 3.552, 4.734], [-6.152, -3.551, 5.351], [-1.537, 4.441, 5.369], [-4.622, -0.885, 5.34], [-6.15, 1.774, 5.351], [-1.534, -0.897, 5.343], [-3.068, 1.783, 5.34], [-4.611, 4.441, 5.353], [-3.061, 1.786, 7.226], [-4.625, -0.88, 7.225], [-1.534, -0.902, 7.231], [-6.15, 1.777, 7.248], [-4.61, 4.441, 7.253], [-6.149, -3.55, 7.248], [-1.536, 4.442, 7.292], [-3.075, 0.001, 7.805], [-4.602, 2.656, 7.86], [-4.609, -2.65, 7.858], [-1.544, 7.989, 7.86], [-3.086, 5.327, 7.91], [-1.526, 2.655, 7.901], [-6.143, 0.015, 7.904], [-3.073, 0.002, 9.656], [-4.598, -2.637, 9.754], [-4.593, 2.644, 9.754], [-0.018, 0.0, 9.757], [-3.097, 5.322, 9.864], [-1.508, 2.648, 9.844], [-6.14, 0.031, 9.849], [-4.564, -0.858, 10.406], [-1.578, -0.855, 10.409], [-3.062, 1.728, 10.403], [-4.658, 4.394, 10.438], [-6.157, 1.842, 10.438], [-6.085, -3.566, 10.423], [-1.527, 4.439, 10.448], [-3.023, -0.05, 12.44], [-6.164, 3.583, 12.45], [-1.507, 4.475, 12.823], [-2.02, 7.184, 13.25], [-5.068, -1.755, 13.211], [-3.597, 2.619, 13.075], [-4.074, 5.276, 14.19], [-5.613, 0.933, 14.306], [-0.967, 1.831, 14.322], [-3.014, -0.015, 15.194], [-6.126, 3.579, 15.225], [-1.437, 4.526, 15.482], [-5.038, -1.761, 16.12], [-2.005, 7.195, 16.23], [-3.499, 2.657, 15.884], [-4.056, 5.337, 16.965], [-5.563, 0.942, 17.098], [-1.01, 1.851, 17.127], [-1.497, 4.615, 18.2], [-2.998, -0.044, 18.071], [-6.176, 3.638, 18.053], [-5.114, -1.691, 19.052], [-2.012, 7.234, 19.111], [-3.548, 2.686, 18.719], [-4.059, 5.338, 19.734], [-5.555, 0.976, 19.972], [-1.091, 1.95, 19.975], [-1.502, 4.626, 20.98], [-3.065, -0.013, 20.909], [-6.26, 3.655, 20.812]]}}, {"contact_face": "(111)", "contact_strains_percent": [-0.3, -0.3], "area_angstrom2": 73.7, "formula": "C81Au28Mg29Si82", "electron_barrier_eV": 1.39, "hole_barrier_eV": 1.75, "interface_energy_J_per_m2": 2.14, "rough_electron_barrier_at_the_opposite_face_eV": 2.31, "k_mesh": [4, 4, 1], "largest_force_eV_per_angstrom": 0.102, "relaxation_settled": true, "thickest_mixed_layer_angstrom": 0.4, "contact_atoms": 57, "contact_atoms_over_3.6_angstrom_from_the_semiconductors": 38, "structure_from_the_learned_potential": {"lattice_angstrom": [[9.227, 0.0, 0.0], [-4.614, 7.991, 0.0], [2.876, -0.117, 37.452]], "species": ["Au", "Au", "Au", "Mg", "Mg", "Mg", "Au", "Au", "Au", "Au", "Au", "Mg", "Mg", "Si", "Mg", "Mg", "Mg", "Mg", "C", "C", "C", "C", "C", "C", "C", "C", "C", "Si", "Si", "Si", "Si", "Si", "Si", "Si", "Si", "Si", "C", "C", "C", "C", "C", "C", "C", "C", "C", "Si", "Si", "Si", "Si", "Si", "Si", "Si", "Si", "Si", "C", "C", "C", "C", "C", "C", "C", "C", "C", "Si", "Si", "Si", "Si", "Si", "Si", "Si", "Si", "Si", "C", "C", "C", "C", "C", "C", "C", "C", "C", "Si", "Si", "Si", "Si", "Si", "Si", "Si", "Si", "Si", "C", "C", "C", "C", "C", "C", "C", "C", "C", "Si", "Si", "Si", "Si", "Si", "Si", "Si", "Si", "Si", "C", "C", "C", "C", "C", "C", "C", "C", "C", "Si", "Si", "Si", "Si", "Si", "Si", "Si", "Si", "Si", "C", "C", "C", "C", "C", "C", "C", "C", "C", "Si", "Si", "Si", "Si", "Si", "Si", "Si", "Si", "Si", "C", "C", "C", "C", "C", "C", "C", "C", "C", "Si", "Si", "Si", "Si", "Si", "Si", "Si", "Si", "Si", "C", "C", "C", "C", "C", "C", "C", "C", "C", "Si", "Si", "Si", "Si", "Si", "Si", "Si", "Si", "Si", "Au", "Au", "Au", "Au", "Mg", "Mg", "Mg", "Mg", "Au", "Au", "Au", "Au", "Mg", "Mg", "Mg", "Mg", "Au", "Au", "Au", "Au", "Mg", "Mg", "Mg", "Mg", "Au", "Au", "Au", "Au", "Mg", "Mg", "Mg", "Mg", "Au", "Au", "Au", "Au", "Mg", "Mg", "Mg", "Mg"], "cartesian_positions_angstrom": [[7.175, 0.597, -15.743], [0.408, 4.594, -15.366], [2.642, 0.708, -15.369], [0.151, 7.19, -14.646], [-4.352, 7.403, -14.668], [-1.916, 3.192, -14.667], [4.55, 4.401, -14.235], [0.917, 2.305, -13.768], [-2.234, 5.818, -13.724], [2.52, 6.185, -13.567], [5.082, 1.752, -13.562], [0.11, 4.894, -12.496], [2.75, 0.316, -12.493], [1.315, 7.86, -12.294], [8.32, 1.249, -12.159], [3.036, 3.529, -11.982], [4.66, 6.206, -11.864], [6.169, 3.593, -11.862], [4.596, 7.989, -10.44], [7.681, 2.648, -10.44], [1.512, 7.977, -10.427], [1.58, 2.687, -10.406], [3.109, 5.31, -10.39], [4.615, 2.701, -10.388], [6.124, 5.311, -10.379], [0.004, 5.312, -10.376], [3.065, 0.011, -10.375], [-0.054, 7.072, -9.821], [0.044, 1.8, -9.812], [-1.517, 4.446, -9.802], [-3.059, 7.117, -9.802], [3.067, 7.088, -9.798], [6.135, 1.776, -9.798], [3.091, 1.766, -9.793], [1.536, 4.458, -9.795], [4.608, 4.436, -9.692], [0.006, 1.778, -7.893], [-0.004, 7.1, -7.887], [6.148, 1.766, -7.888], [3.066, 7.103, -7.889], [-1.544, 4.43, -7.878], [-3.086, 7.102, -7.878], [3.081, 1.779, -7.866], [1.544, 4.441, -7.867], [4.612, 4.438, -7.817], [7.694, 0.889, -7.267], [-1.543, 6.211, -7.261], [0.003, 3.554, -7.26], [1.543, 0.887, -7.259], [4.61, 0.878, -7.255], [1.529, 6.215, -7.256], [4.61, 6.222, -7.243], [6.156, 3.543, -7.244], [3.069, 3.546, -7.234], [1.538, 6.217, -5.349], [4.616, 0.885, -5.348], [3.074, 3.549, -5.336], [4.611, 6.219, -5.343], [7.692, 0.888, -5.358], [6.154, 3.546, -5.343], [-1.54, 6.213, -5.352], [1.539, 0.888, -5.351], [0.001, 3.551, -5.352], [3.074, 7.105, -4.731], [6.154, 1.772, -4.731], [4.614, 4.438, -4.73], [-3.076, 7.104, -4.732], [0.002, 1.776, -4.734], [-1.536, 4.438, -4.732], [-0.002, 7.101, -4.732], [3.077, 1.773, -4.73], [1.537, 4.44, -4.73], [3.076, 7.103, -2.836], [6.152, 1.776, -2.836], [4.614, 4.44, -2.836], [-3.076, 7.103, -2.836], [0.0, 1.776, -2.836], [-1.538, 4.44, -2.836], [0.0, 7.103, -2.836], [3.076, 1.776, -2.836], [1.538, 4.44, -2.836], [0.0, 0.0, -2.205], [7.69, 2.664, -2.205], [6.152, 5.327, -2.205], [-1.538, 7.991, -2.205], [1.538, 2.664, -2.205], [0.0, 5.327, -2.205], [1.538, 7.991, -2.205], [4.614, 2.664, -2.205], [3.076, 5.327, -2.205], [0.0, 0.0, -0.312], [7.69, 2.664, -0.312], [6.152, 5.327, -0.312], [-1.538, 7.991, -0.312], [1.538, 2.664, -0.312], [0.0, 5.327, -0.312], [1.538, 7.991, -0.312], [4.614, 2.664, -0.312], [3.076, 5.327, -0.312], [3.076, 7.103, 0.312], [6.152, 1.776, 0.312], [4.614, 4.44, 0.312], [-3.076, 7.103, 0.312], [0.0, 1.776, 0.312], [-1.538, 4.44, 0.312], [0.0, 7.103, 0.312], [3.076, 1.776, 0.312], [1.538, 4.44, 0.312], [3.076, 7.103, 2.199], [6.152, 1.776, 2.199], [4.614, 4.44, 2.199], [-3.076, 7.103, 2.199], [0.0, 1.776, 2.199], [-1.538, 4.44, 2.199], [0.0, 7.103, 2.199], [3.076, 1.776, 2.199], [1.538, 4.44, 2.199], [1.538, 6.215, 2.83], [4.614, 0.888, 2.83], [3.076, 3.552, 2.83], [4.614, 6.215, 2.83], [7.69, 0.888, 2.83], [6.152, 3.552, 2.83], [-1.538, 6.215, 2.83], [1.538, 0.888, 2.83], [0.0, 3.552, 2.83], [1.537, 6.215, 4.733], [4.608, 0.891, 4.732], [3.075, 3.546, 4.732], [4.617, 6.214, 4.732], [7.69, 0.89, 4.732], [6.151, 3.552, 4.717], [-1.54, 6.222, 4.723], [1.544, 0.891, 4.734], [0.003, 3.548, 4.723], [3.078, 7.104, 5.348], [6.145, 1.779, 5.342], [4.613, 4.432, 5.342], [-3.075, 7.111, 5.353], [0.007, 1.774, 5.353], [-1.537, 4.442, 5.319], [-0.005, 7.108, 5.348], [3.076, 1.777, 5.378], [1.539, 4.433, 5.348], [-1.534, 4.443, 7.19], [4.613, 4.43, 7.233], [-3.076, 7.116, 7.254], [1.542, 4.431, 7.244], [-0.007, 7.113, 7.244], [0.01, 1.771, 7.254], [6.142, 1.783, 7.233], [3.076, 7.105, 7.246], [3.075, 1.776, 7.305], [-1.538, 2.672, 7.816], [-3.07, 5.325, 7.817], [-0.003, 5.327, 7.831], [6.15, 0.009, 7.854], [-0.007, -0.003, 7.897], [3.082, 5.324, 7.855], [-1.539, 7.983, 7.922], [1.529, 2.67, 7.921], [4.622, 2.67, 7.911], [-1.539, 2.687, 9.674], [-3.059, 5.319, 9.674], [-0.009, 5.325, 9.697], [6.146, 0.024, 9.741], [-0.026, -0.013, 9.83], [3.091, 5.315, 9.742], [-1.541, 7.969, 9.87], [4.632, 2.678, 9.861], [1.514, 2.676, 9.869], [3.008, 7.068, 10.424], [-1.538, 4.443, 10.348], [6.221, 1.785, 10.412], [4.653, 4.5, 10.414], [1.525, 4.512, 10.418], [-0.075, 1.784, 10.438], [0.053, 7.06, 10.419], [-3.108, 7.038, 10.438], [3.077, 1.78, 10.487], [7.724, 1.938, 12.569], [5.56, 5.718, 12.57], [1.39, 6.134, 12.467], [3.007, 1.743, 12.88], [-1.077, 4.695, 13.118], [3.225, 4.406, 13.414], [5.415, 0.59, 13.417], [0.68, 0.39, 13.201], [5.668, 3.272, 14.153], [0.803, 3.032, 14.381], [-1.584, 7.164, 14.379], [3.14, 7.144, 14.513], [7.71, 1.81, 15.382], [5.421, 5.772, 15.381], [0.874, 5.829, 15.281], [3.231, 1.867, 15.515], [5.46, 0.469, 16.455], [3.139, 4.495, 16.462], [0.811, 0.468, 16.104], [-1.403, 4.516, 16.039], [0.81, 3.13, 17.18], [-1.499, 7.128, 17.177], [5.529, 3.192, 17.135], [3.188, 7.17, 17.27], [3.216, 1.858, 18.24], [0.858, 5.824, 18.144], [7.738, 1.817, 18.286], [5.44, 5.794, 18.283], [-1.443, 4.496, 19.027], [0.876, 0.507, 18.989], [3.118, 4.512, 19.253], [5.465, 0.448, 19.247], [0.777, 3.151, 20.01], [-1.498, 7.094, 20.007], [5.46, 3.155, 19.943], [3.215, 7.19, 20.092], [5.618, 5.639, 21.15], [7.687, 2.047, 21.152], [0.816, 5.802, 21.004], [3.184, 1.838, 21.005]]}, "structure_relaxed_in_r2scan": {"lattice_angstrom": [[9.227, 0.0, 0.0], [-4.614, 7.991, 0.0], [2.884, -0.072, 37.392]], "species": ["Au", "Au", "Au", "Mg", "Mg", "Mg", "Au", "Au", "Au", "Au", "Au", "Mg", "Mg", "Si", "Mg", "Mg", "Mg", "Mg", "C", "C", "C", "C", "C", "C", "C", "C", "C", "Si", "Si", "Si", "Si", "Si", "Si", "Si", "Si", "Si", "C", "C", "C", "C", "C", "C", "C", "C", "C", "Si", "Si", "Si", "Si", "Si", "Si", "Si", "Si", "Si", "C", "C", "C", "C", "C", "C", "C", "C", "C", "Si", "Si", "Si", "Si", "Si", "Si", "Si", "Si", "Si", "C", "C", "C", "C", "C", "C", "C", "C", "C", "Si", "Si", "Si", "Si", "Si", "Si", "Si", "Si", "Si", "C", "C", "C", "C", "C", "C", "C", "C", "C", "Si", "Si", "Si", "Si", "Si", "Si", "Si", "Si", "Si", "C", "C", "C", "C", "C", "C", "C", "C", "C", "Si", "Si", "Si", "Si", "Si", "Si", "Si", "Si", "Si", "C", "C", "C", "C", "C", "C", "C", "C", "C", "Si", "Si", "Si", "Si", "Si", "Si", "Si", "Si", "Si", "C", "C", "C", "C", "C", "C", "C", "C", "C", "Si", "Si", "Si", "Si", "Si", "Si", "Si", "Si", "Si", "C", "C", "C", "C", "C", "C", "C", "C", "C", "Si", "Si", "Si", "Si", "Si", "Si", "Si", "Si", "Si", "Au", "Au", "Au", "Au", "Mg", "Mg", "Mg", "Mg", "Au", "Au", "Au", "Au", "Mg", "Mg", "Mg", "Mg", "Au", "Au", "Au", "Au", "Mg", "Mg", "Mg", "Mg", "Au", "Au", "Au", "Au", "Mg", "Mg", "Mg", "Mg", "Au", "Au", "Au", "Au", "Mg", "Mg", "Mg", "Mg"], "cartesian_positions_angstrom": [[7.161, 0.577, -15.768], [0.402, 4.604, -15.385], [2.625, 0.681, -15.371], [0.152, 7.195, -14.617], [-4.385, 7.393, -14.646], [-1.935, 3.166, -14.652], [4.497, 4.363, -14.24], [0.95, 2.345, -13.74], [-2.273, 5.81, -13.688], [2.502, 6.175, -13.528], [5.058, 1.756, -13.516], [0.102, 4.838, -12.467], [2.699, 0.333, -12.468], [1.312, 7.86, -12.27], [8.356, 1.267, -12.127], [3.042, 3.536, -11.927], [4.659, 6.223, -11.831], [6.178, 3.594, -11.826], [4.606, 7.996, -10.43], [7.689, 2.656, -10.431], [1.527, 7.986, -10.424], [1.581, 2.689, -10.388], [3.114, 5.315, -10.385], [4.622, 2.704, -10.384], [6.132, 5.317, -10.374], [0.01, 5.319, -10.374], [3.072, 0.015, -10.374], [-0.052, 7.074, -9.81], [0.045, 1.802, -9.783], [-1.505, 4.452, -9.787], [-3.049, 7.126, -9.788], [3.076, 7.094, -9.78], [6.144, 1.782, -9.78], [3.098, 1.762, -9.778], [1.536, 4.467, -9.777], [4.616, 4.442, -9.685], [0.009, 1.782, -7.886], [0.003, 7.106, -7.89], [6.152, 1.77, -7.884], [3.07, 7.106, -7.884], [-1.539, 4.434, -7.879], [-3.08, 7.104, -7.879], [3.084, 1.782, -7.869], [1.55, 4.444, -7.868], [4.616, 4.442, -7.819], [7.694, 0.89, -7.26], [-1.537, 6.215, -7.259], [0.007, 3.559, -7.253], [1.546, 0.889, -7.254], [4.614, 0.884, -7.251], [1.533, 6.218, -7.251], [4.615, 6.226, -7.239], [6.16, 3.547, -7.238], [3.074, 3.55, -7.231], [1.538, 6.218, -5.35], [4.616, 0.886, -5.35], [3.076, 3.551, -5.339], [4.613, 6.22, -5.344], [7.694, 0.89, -5.357], [6.156, 3.548, -5.344], [-1.537, 6.215, -5.355], [1.54, 0.888, -5.353], [0.002, 3.553, -5.352], [3.075, 7.106, -4.728], [6.154, 1.774, -4.728], [4.614, 4.44, -4.728], [-3.074, 7.105, -4.729], [0.003, 1.777, -4.731], [-1.535, 4.44, -4.729], [-0.0, 7.103, -4.729], [3.078, 1.775, -4.727], [1.538, 4.441, -4.727], [3.076, 7.103, -2.836], [6.152, 1.776, -2.836], [4.614, 4.44, -2.836], [-3.076, 7.103, -2.836], [0.0, 1.776, -2.836], [-1.538, 4.44, -2.836], [0.0, 7.103, -2.836], [3.076, 1.776, -2.836], [1.538, 4.44, -2.836], [0.0, 0.0, -2.205], [7.69, 2.664, -2.205], [6.152, 5.327, -2.205], [-1.538, 7.991, -2.205], [1.538, 2.664, -2.205], [0.0, 5.327, -2.205], [1.538, 7.991, -2.205], [4.614, 2.664, -2.205], [3.076, 5.327, -2.205], [0.0, 0.0, -0.312], [7.69, 2.664, -0.312], [6.152, 5.327, -0.312], [-1.538, 7.991, -0.312], [1.538, 2.664, -0.312], [0.0, 5.327, -0.312], [1.538, 7.991, -0.312], [4.614, 2.664, -0.312], [3.076, 5.327, -0.312], [3.076, 7.103, 0.312], [6.152, 1.776, 0.312], [4.614, 4.44, 0.312], [-3.076, 7.103, 0.312], [0.0, 1.776, 0.312], [-1.538, 4.44, 0.312], [0.0, 7.103, 0.312], [3.076, 1.776, 0.312], [1.538, 4.44, 0.312], [3.076, 7.103, 2.199], [6.152, 1.776, 2.199], [4.614, 4.44, 2.199], [-3.076, 7.103, 2.199], [0.0, 1.776, 2.199], [-1.538, 4.44, 2.199], [0.0, 7.103, 2.199], [3.076, 1.776, 2.199], [1.538, 4.44, 2.199], [1.538, 6.215, 2.83], [4.614, 0.888, 2.83], [3.076, 3.552, 2.83], [4.614, 6.215, 2.83], [7.69, 0.888, 2.83], [6.152, 3.552, 2.83], [-1.538, 6.215, 2.83], [1.538, 0.888, 2.83], [0.0, 3.552, 2.83], [1.535, 6.214, 4.737], [4.606, 0.89, 4.734], [3.074, 3.543, 4.733], [4.614, 6.215, 4.737], [7.689, 0.887, 4.736], [6.148, 3.55, 4.719], [-1.541, 6.219, 4.726], [1.542, 0.889, 4.736], [0.002, 3.546, 4.726], [3.076, 7.102, 5.355], [6.143, 1.778, 5.343], [4.61, 4.432, 5.344], [-3.076, 7.11, 5.358], [0.005, 1.772, 5.357], [-1.539, 4.439, 5.324], [-0.007, 7.107, 5.352], [3.073, 1.774, 5.38], [1.539, 4.432, 5.351], [-1.54, 4.438, 7.194], [4.611, 4.428, 7.236], [-3.081, 7.109, 7.262], [1.538, 4.427, 7.247], [-0.01, 7.109, 7.246], [0.004, 1.768, 7.262], [6.138, 1.779, 7.233], [3.072, 7.101, 7.258], [3.071, 1.772, 7.313], [-1.545, 2.67, 7.818], [-3.073, 5.318, 7.826], [-0.009, 5.322, 7.833], [6.141, 0.008, 7.86], [-0.01, -0.006, 7.905], [3.078, 5.316, 7.863], [-1.541, 7.975, 7.93], [1.524, 2.669, 7.93], [4.619, 2.668, 7.914], [-1.548, 2.679, 9.681], [-3.066, 5.311, 9.69], [-0.012, 5.32, 9.701], [6.132, 0.019, 9.758], [-0.037, -0.019, 9.862], [3.082, 5.306, 9.762], [-1.546, 7.958, 9.886], [4.626, 2.67, 9.876], [1.505, 2.672, 9.891], [2.993, 7.06, 10.409], [-1.54, 4.436, 10.372], [6.208, 1.78, 10.413], [4.645, 4.485, 10.427], [1.511, 4.502, 10.44], [-0.082, 1.786, 10.439], [0.041, 7.047, 10.437], [-3.108, 7.03, 10.45], [3.069, 1.768, 10.482], [7.722, 2.003, 12.527], [5.571, 5.694, 12.543], [1.376, 6.123, 12.448], [2.987, 1.7, 12.853], [-1.063, 4.724, 13.067], [3.249, 4.389, 13.349], [5.444, 0.61, 13.373], [0.658, 0.371, 13.168], [5.7, 3.287, 14.216], [0.827, 3.049, 14.345], [-1.531, 7.158, 14.4], [3.168, 7.127, 14.44], [7.727, 1.796, 15.357], [5.426, 5.797, 15.364], [0.886, 5.842, 15.268], [3.24, 1.869, 15.495], [5.467, 0.471, 16.4], [3.137, 4.493, 16.386], [0.816, 0.479, 16.079], [-1.398, 4.513, 15.983], [0.826, 3.136, 17.153], [-1.48, 7.134, 17.174], [5.526, 3.196, 17.124], [3.193, 7.168, 17.239], [3.236, 1.859, 18.213], [0.863, 5.826, 18.116], [7.754, 1.85, 18.206], [5.472, 5.795, 18.251], [-1.436, 4.51, 19.007], [0.88, 0.523, 18.916], [3.13, 4.529, 19.184], [5.491, 0.463, 19.193], [0.802, 3.16, 19.995], [-1.498, 7.15, 19.998], [5.457, 3.165, 19.953], [3.242, 7.21, 20.099], [5.629, 5.657, 21.115], [7.687, 2.047, 21.109], [0.816, 5.826, 20.959], [3.19, 1.86, 20.973]]}}], "notes_on_the_results": {"notes": ["the search could add or remove atoms at the chemical potentials given, as if from a reservoir, and the interface energy includes what that gained; had the two crystals been their only source, with pure elements left over, the same cells would give 2.32 J/m², or less if those elements reacted in turn"]}, "run_times": ["structure search with the learned potential PET-MAD, 2 runs (157 to 220 atoms): 819 to 962 s each on 16 vCPUs (AMD EPYC, Intel Xeon).", "r²SCAN relaxation in our DFT code, 2 runs (157 to 220 atoms): 85 to 163 s each on 16 vCPUs (AMD EPYC).", "r²SCAN single point in our DFT code (157 atoms): 312 s on 16 vCPUs (AMD EPYC).", "r²SCAN single point in our DFT code (220 atoms): 279 s on 16 vCPUs (AMD EPYC)."]}